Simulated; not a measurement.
{"formula": "LiCu2VSe4", "space_group": "P-42m", "property": "spin–orbit splittings at the band edges", "method": {"name": "r²SCAN with spin–orbit coupling", "program": "dft", "known_error": "In our tests on 11 semiconductors with no atom heavier than tellurium, r²SCAN's split-off energies were typically 5% under the measured ones (in Carrier and Wei, arXiv:cond-mat/0403409), while its gaps are usually too narrow, and its spin splittings have had only one test against measurement (Sakano et al., arXiv:1205.3005)."}, "notes": ["The bands, and so the gap, were made self-consistent with spin–orbit coupling, with no atom moved.", "The remaining notes are on the crystal's structure and ground state.", "r²SCAN puts Cu's and Ag's filled d levels too high, so such a compound's gap is typically 0.6 to 1.1 eV too narrow, and can close."], "structure": {"cell": {"a": 5.553, "c": 6.183}, "sites": [["Li", "1a", 0, 0, 0], ["Cu", "2f", 0.5, 0, 0.5], ["V", "1c", 0, 0, 0.5], ["Se", "4n", 0.2398, 0.2398, 0.279]], "relaxed_in": "r²SCAN", "starting_structure": "a calculated one, made by putting other elements into a structure from the Materials Project or the Crystallography Open Database and relaxing it with the learned potential PET-OMat"}, "values": {"r²SCAN_gap_without_the_coupling_eV": 0.89, "r²SCAN_gap_with_the_coupling_eV": 0.89, "valence_top_at": "M", "conduction_bottom_at": "Γ", "valence_spin_splitting_meV": 0, "valence_spin_splitting_coefficient_α_eV_Å": "under 0.05", "conduction_spin_splitting_meV": 0, "conduction_spin_splitting_coefficient_α_eV_Å": "under 0.05"}, "ground_state": {"method": "r²SCAN", "program": "dft", "energy_above_hull_meV_per_atom": 3, "magnetic_order": "none"}, "notes_on_the_results": {"notes": ["Without the coupling, neither edge is a threefold level that lies clear of the other bands, so no split-off energy is given.", "Spins at the valence edge: the band's two branches lie within 1 meV of each other. Near M they have no splitting that is linear in k, or one with a coefficient under 0.05 eV Å.", "Spins at the conduction edge: the band's two branches lie within 1 meV of each other. Near Γ they have no splitting that is linear in k, or one with a coefficient under 0.05 eV Å."]}, "run_times": {"this_property": ["r²SCAN+SOC single point with band energies (8 atoms, 5×5×5 k-mesh, with a search for the band edges over many further k-points): 49 s on 16 vCPUs (Intel Xeon)."]}}